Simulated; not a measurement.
{"formula": "RbBe2(BO3)F2", "space_group": "R-3c", "property": "phonon spectrum", "method": {"name": "harmonic phonons by finite displacements in r²SCAN", "program": "The DFT code for the forces and phonopy 4.13 for the interpolation, with our own scripts for the force constants and sums", "known_error": "In our tests of r²SCAN on insulators without moments, the highest optical frequency at Γ, without any longitudinal shift, was typically 1.3% from the measured one (91 crystals) and the entropy at 298 K 1.2% (62), with nine in ten within about 6 and 4%, but one soft polar mode was 30% too low."}, "notes": ["The force constants are from frozen waves at 4 distinct wavevectors, on a superlattice that is at least 8 Å across.", "The LO–TO splitting is from Born charges and ε∞ found by perturbation theory with r²SCAN.", "The optical frequencies at Γ are without the shift of the longitudinal modes.", "On a superlattice under 10 Å across the displacements may be off by 5% or more, since it has few of the long waves on which they rest.", "The sums over the modes are given whether or not the crystal survives to each temperature, and leave out anharmonicity and thermal expansion.", "An instability between the calculated wavevectors could be missed, as could a weak one to a uniform strain.", "The Debye temperature is that of a Debye spectrum with the same mean frequency, and can lie far from the usual one, which rests on the sound waves.", "The dispersion's lines are in the reciprocal axes of the conventional cell, and run from Γ up to the wave that doubles the primitive cell. A point with * is interpolated, which is least sure for the lowest branches, and can make a real mode imaginary. At ζ = 0 the longitudinal modes have their shift for that direction. On a superlattice under 10 Å across, a low mode with * can be off by half or more, as one was in our test of HfVGe. Here the interpolation may well make the lowest modes too soft.", "Wavevectors q are in the reciprocal axes of the conventional cell.", "The remaining notes are on the crystal's structure and ground state.", "The gap in r²SCAN is typically 20 to 30% too narrow, by our tests."], "caution": "Some of these results are doubtful; see the notes after them.", "values": {"has_imaginary_modes": false, "highest_frequency_cm-1": 1414, "optical_frequencies_at_gamma_cm-1": [55, 55, 58, 58, 75, 81, 81, 90, 91, 132, 132, 137, 137, 214, 214, 219, 219, 347, 350, 353, 353, 354, 354, 404, 404, 593, 594, 656, 656, 656, 656, 726, 726, 745, 745, 745, 745, 792, 792, 792, 792, 860, 883, 883, 967, 990, 990, 1306, 1306, 1306, 1306], "highest_longitudinal_frequency_at_gamma_cm-1": 1398, "frequencies_at_zone_boundary_cm-1": {"q = (0, 0, 3/2)": [32, 32, 32, 32, 43, 43, 73, 73, 73, 73, 112, 112, 135, 135, 135, 135, 216, 216, 216, 216, 349, 349, 354, 354, 354, 354, 404, 404, 594, 594, 656, 656, 656, 656, 727, 727, 745, 745, 745, 745, 792, 792, 792, 792, 883, 883, 967, 967, 990, 990, 1306, 1306, 1306, 1306], "q = (0, 1/2, 1)": [37, 52, 55, 72, 93, 99, 101, 110, 116, 119, 125, 137, 202, 206, 220, 240, 246, 252, 283, 284, 338, 338, 360, 360, 413, 415, 448, 449, 486, 486, 521, 521, 641, 643, 692, 694, 755, 755, 758, 758, 814, 815, 841, 842, 845, 847, 886, 889, 1056, 1056, 1348, 1348, 1410, 1414], "q = (1/2, 0, 1/2)": [48, 48, 62, 62, 93, 93, 112, 112, 114, 114, 130, 130, 204, 204, 229, 229, 250, 250, 284, 284, 338, 338, 360, 360, 414, 414, 448, 448, 486, 486, 521, 521, 642, 642, 693, 693, 755, 755, 758, 758, 815, 815, 843, 843, 845, 845, 888, 888, 1056, 1056, 1348, 1348, 1412, 1412]}, "dispersion_cm-1": {"(ζ, 0, 0)": {"ζ = 0": [0, 0, 0, 55, 56, 58, 58, 75, 81, 84, 90, 91, 132, 132, 137, 148, 214, 219, 219, 220, 347, 350, 353, 354, 354, 362, 404, 404, 593, 594, 656, 656, 656, 658, 726, 726, 745, 745, 745, 784, 792, 792, 792, 860, 875, 883, 883, 967, 990, 990, 1306, 1306, 1306, 1398], "ζ = 3/4*": [45, 52, 55, 64, 72, 76, 89, 107, 128, 129, 134, 135, 166, 167, 204, 209, 230, 234, 270, 271, 304, 304, 340, 340, 405, 407, 419, 422, 511, 511, 578, 579, 664, 667, 721, 721, 755, 755, 763, 763, 805, 805, 837, 855, 866, 873, 875, 902, 1021, 1028, 1326, 1327, 1386, 1399], "ζ = 3/2": [37, 52, 55, 72, 93, 99, 101, 110, 116, 119, 125, 137, 202, 206, 220, 240, 246, 252, 283, 284, 338, 338, 360, 360, 413, 415, 448, 449, 486, 486, 521, 521, 641, 643, 692, 694, 755, 755, 758, 758, 814, 815, 841, 842, 845, 847, 886, 889, 1056, 1056, 1348, 1348, 1410, 1414]}, "(ζ, ζ, 0)": {"ζ = 0": [0, 0, 0, 55, 56, 58, 58, 75, 81, 84, 90, 91, 132, 132, 137, 148, 214, 219, 219, 220, 347, 350, 353, 354, 354, 362, 404, 404, 593, 594, 656, 656, 656, 658, 726, 726, 745, 745, 745, 784, 792, 792, 792, 860, 875, 883, 883, 967, 990, 990, 1306, 1306, 1306, 1398], "ζ = 1/3*": [40, 40, 82, 82, 91, 91, 109, 112, 115, 118, 123, 124, 214, 214, 235, 235, 243, 244, 250, 250, 373, 373, 374, 374, 391, 391, 437, 437, 438, 438, 623, 623, 624, 624, 681, 681, 753, 753, 757, 757, 828, 828, 828, 828, 854, 854, 854, 854, 1063, 1063, 1384, 1384, 1386, 1386], "ζ = 1/2": [37, 52, 55, 72, 93, 99, 101, 110, 116, 119, 125, 137, 202, 206, 220, 240, 246, 252, 283, 284, 338, 338, 360, 360, 413, 415, 448, 449, 486, 486, 521, 521, 641, 643, 692, 694, 755, 755, 758, 758, 814, 815, 841, 842, 845, 847, 886, 889, 1056, 1056, 1348, 1348, 1410, 1414]}, "(0, 0, ζ)": {"ζ = 0": [0, 0, 0, 55, 55, 58, 58, 75, 81, 81, 91, 123, 132, 132, 137, 137, 214, 214, 219, 219, 347, 350, 353, 353, 354, 354, 404, 404, 594, 594, 656, 656, 656, 656, 726, 727, 745, 745, 745, 745, 792, 792, 792, 792, 883, 883, 967, 967, 990, 990, 1306, 1306, 1306, 1306], "ζ = 3/4*": [17, 17, 22, 46, 46, 62, 66, 66, 79, 79, 100, 120, 133, 133, 137, 137, 215, 215, 218, 218, 348, 350, 353, 353, 354, 354, 404, 404, 594, 594, 656, 656, 656, 656, 726, 727, 745, 745, 745, 745, 792, 792, 792, 792, 883, 883, 967, 967, 990, 990, 1306, 1306, 1306, 1306], "ζ = 3/2": [32, 32, 32, 32, 43, 43, 73, 73, 73, 73, 112, 112, 135, 135, 135, 135, 216, 216, 216, 216, 349, 349, 354, 354, 354, 354, 404, 404, 594, 594, 656, 656, 656, 656, 727, 727, 745, 745, 745, 745, 792, 792, 792, 792, 883, 883, 967, 967, 990, 990, 1306, 1306, 1306, 1306]}}, "density_of_states": {"bin_width_cm-1": 100, "percent_of_modes": [12, 12, 12, 8, 9, 4, 6, 10, 14, 1, 3, 0, 0, 5, 2]}, "mean_frequency_cm-1": 521, "mean_frequency_by_element_cm-1": {"Rb": 79, "Be": 704, "B": 939, "O": 571, "F": 276}, "debye_temperature_of_the_mean_frequency_K": 1000, "widest_gap_cm-1": 243, "branch_groups": [{"branches": 20, "range_cm-1": [0, 289], "kinetic_energy_percent": {"F": 41, "Rb": 30, "O": 22}}, {"branches": 14, "range_cm-1": [302, 667], "kinetic_energy_percent": {"O": 48, "Be": 22, "F": 21}}, {"branches": 2, "range_cm-1": [681, 727], "kinetic_energy_percent": {"Be": 36, "B": 34, "O": 25}}, {"branches": 4, "range_cm-1": [745, 784], "kinetic_energy_percent": {"Be": 55, "O": 29, "B": 14}}, {"branches": 8, "range_cm-1": [792, 967], "kinetic_energy_percent": {"Be": 58, "O": 32}}, {"branches": 2, "range_cm-1": [990, 1063], "kinetic_energy_percent": {"O": 79, "Be": 20}}, {"branches": 4, "range_cm-1": [1306, 1414], "kinetic_energy_percent": {"B": 72, "O": 26}}], "zero_point_energy_meV_per_atom": 97.0, "vibrational_free_energy_meV_per_atom": {"50 K": 97, "100 K": 95, "200 K": 85, "298 K": 70, "600 K": -6, "1000 K": -158}, "vibrational_entropy_J_per_K_mol_atoms": {"50 K": 2.1, "100 K": 5.7, "200 K": 12.1, "298 K": 17.6, "600 K": 30.5, "1000 K": 41.9}, "isochoric_heat_capacity_J_per_K_mol_atoms": {"50 K": 3.6, "100 K": 7.0, "200 K": 11.9, "298 K": 15.5, "600 K": 21.1, "1000 K": 23.3}, "isochoric_specific_heat_at_298_K_J_per_g_K": 0.697, "mean_on_site_force_constant_N_per_m": {"Rb": 38, "Be": 289, "B": 685, "O": 420, "F": 126}, "rms_displacement_along_one_axis_at_298_K_Å": null, "rms_displacement_along_one_axis_at_0_K_Å": null, "rms_displacement_by_axis_at_298_K_Å": null}, "structure": {"cell": {"a": 4.442, "c": 39.535}, "sites": [["Rb", "6b", 0, 0, 0], ["Be", "12c", 0, 0, 0.0976], ["B", "6a", 0, 0, 0.25], ["O", "18e", 0.3087, 0, 0.25], ["F", "12c", 0, 0, 0.1362]], "relaxed_in": "r²SCAN", "starting_structure": "a calculated one from the Open Quantum Materials Database"}, "ground_state": {"method": "r²SCAN", "program": "dft", "energy_above_hull_meV_per_atom": 0, "magnetic_order": "none"}, "notes_on_the_results": {"notes": ["The zone's boundary is listed only where a wave doubles the cell. The softest mode there has 41% of its kinetic energy on Rb, 28% on O and 16% on F, and moves the atoms mostly perpendicular to c.", "Every element moves unusually far, at least in one direction, so the interpolation may have made a sound branch too soft. So the displacements are unsettled and may be far off, and the sums at 50 to 200 K are less sure than the rest."]}, "run_times": {"this_property": ["r²SCAN single point (18 atoms, 128 k-points): 19 s on 4 vCPUs (Intel Xeon).", "r²SCAN single point, 47 runs: from 10 s (18 atoms, 128 k-points) to 56 s (36 atoms, 64 k-points) on 16 vCPUs, summing to 17 min.", "r²SCAN DFPT permittivity and Born charges with their ground state (18 atoms, 49 k-points, further k-points of its own for the field's response): 12 s on 16 vCPUs (Intel Xeon).", "phonopy, phonon spectrum and thermal properties from given force constants (18 atoms): 4 s on 4 vCPUs (AMD EPYC).", "phonopy, phonon density of states from given force constants (18 atoms): 3 s on 4 vCPUs (AMD EPYC).", "phonopy, phonon dispersion from given force constants (18 atoms): 1 s on 4 vCPUs (AMD EPYC).", "Together these used 4.7 vCPU-hours."]}}